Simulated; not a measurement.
{"formula": "Li5CrCl8", "space_group": "Cmmm", "property": "refractive index and optical absorption", "method": {"name": "r²SCAN+U by independent particles, moved to HSE06's gap, without excitons, local fields, phonons or spin–orbit coupling", "program": "dft", "known_error": "We have no test on magnets, and in our tests on 54 other crystals with direct gaps over 1.2 eV, it missed the refractive index measured below the gap by 3% on average."}, "notes": ["In a magnet one shift for all transitions is crude, and those within an ion's own shell, which colour many such crystals, are missing.", "The onsets share the error of HSE06's gap. In our tests on 44 magnetic insulators of 3d metals, HSE06 missed the measured gap, mostly an edge of absorption, by 0.7 eV on average, and was usually too wide.", "Coordinates of k are in the reciprocal axes of the conventional cell.", "The remaining notes are on the crystal's structure and ground state.", "In our tests on five chlorides and bromides, the gap in r²SCAN with a U was up to 1.5 eV too narrow.", "r²SCAN+U can choose the wrong magnetic order, or give one to a crystal that really has none."], "caution": "The crystal's structure or ground state is in some doubt; see the notes after the results.", "structure": {"cell": {"a": 7.239, "b": 10.158, "c": 7.229}, "sites": [["Li", "2a", 0, 0, 0], ["Li", "8m", 0.25, 0.25, 0.233], ["Cr", "2d", 0, 0, 0.5], ["Cl", "4i", 0, 0.2482, 0], ["Cl", "4j", 0, 0.233, 0.5], ["Cl", "8o", 0.2303, 0, 0.2683]], "relaxed_in": "r²SCAN+U (U = 1 eV on Cr)", "starting_structure": "a calculated one from the Materials Project"}, "values": {"refractive_index_at_long_wavelengths": 1.76, "electronic_permittivity": 3.1, "refractive_index_at_589_nm": 1.79, "refractive_index_at_589_nm_by_polarisation": {"along a": 1.79, "along b": 1.79, "along c": 1.8}, "birefringence_at_long_wavelengths": 0.011, "birefringence_at_589_nm": 0.013, "abbe_number": 32, "onset_of_direct_absorption_at_1_per_μm_eV": 4.35, "onset_above_band_gap_eV": 0.16, "onset_of_direct_absorption_at_10_per_μm_eV": 4.59, "direct_absorption_at_589_nm_per_μm": 0, "efficiency_of_an_ideal_solar_cell_0.5_μm_thick_by_direct_absorption_percent": 0.0}, "ground_state": {"method": "r²SCAN+U", "program": "dft", "energy_above_hull_meV_per_atom": 0, "magnetic_order": "ferromagnetic", "kind_of_order_is_decided_in_this_method": false}, "notes_on_the_results": {"notes": ["Every transition is moved up by 1.23 eV, which makes the least direct gap 4.34 eV, as in HSE06. The band gap in HSE06 is 4.19 eV, and without phonons nothing is absorbed between the two.", "The transition across r²SCAN+U's least direct gap, at the zone-boundary point k = (0.5, 0.5, 0), is forbidden or nearly so: its Kane energy 2|p|²/m is under 0.01 eV. The first transition at that point whose mean Kane energy is 1 eV or more lies 1.86 eV higher.", "The polarisations' onsets lie close together: their spread, from where one reaches 1 per μm to where all do, is 0.03 eV.", "Up to 11 eV, the mean ε₂, smoothed, has peaks of 1.1 at 4.7 eV, 1.9 at 6.2 eV, 2.1 at 7.1 eV and 0.73 at 8.7 eV.", "The remaining notes are on the crystal's structure and ground state.", "The magnetic order is undecided, since the lowest states are too close to rank with confidence.", "The gap depends on the order: in r²SCAN+U and on the same k-points, another state, with opposed spins and no net moment, has a gap that is 0.07 eV wider."]}, "run_times": {"this_property": ["HSE06 single point with band energies (14 atoms, 36 k-points, bands at 5 k-points, spin-polarised): 25 s on 16 vCPUs (AMD EPYC).", "r²SCAN+U single point with independent-particle optics, 2 runs (14 atoms, 144 k-points, spin-polarised): 21 s (1 k-point for the optics, 31 empty bands) and 4.1 min (58 empty bands) on 16 vCPUs (AMD EPYC).", "Together these used 78 vCPU-minutes."]}}